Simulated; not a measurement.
{"formula": "Cu2MgSbSe4", "space_group": "I-42m", "property": "Bader charges", "method": {"name": "r²SCAN+rVV10, with Bader's analysis of the density", "program": "our DFT code", "known_error": "In our tests on over 100 crystals, our DFT code's and VASP's mean charges of an element differed by 0.01 e in the median, and by about 0.3 e at most, in perchlorates, where our DFT code's match a calculation with all the electrons."}, "notes": ["A Bader charge is not an oxidation state: in a salt it's usually smaller, and in an alloy it also counts how the atoms share the space.", "Our own script averages the atoms' charges, and gives any maximum of the density on a bond between two like atoms of a non-metal or metalloid to those atoms.", "Electrons between the atoms, as in an electride, count as an atom's unless the density has a maximum there.", "The values leave out spin–orbit coupling."], "structure": {"cell": {"a": 5.817, "c": 11.533}, "sites": [["Cu", "4d", 0, 0.5, 0.25], ["Mg", "2a", 0, 0, 0], ["Sb", "2b", 0, 0, 0.5], ["Se", "8i", 0.2411, 0.2411, 0.1418]], "relaxed_in": "r²SCAN+rVV10", "starting_structure": "a calculated one from the Alexandria database"}, "values": {"mean_charges_e": {"Cu": 0.44, "Mg": 1.63, "Sb": 0.97, "Se": -0.87}, "mean_basin_volumes_Å3": {"Cu": 15.4, "Mg": 6.9, "Sb": 26.6, "Se": 32.7}}, "ground_state": {"method": "r²SCAN+rVV10", "program": "our DFT code", "energy_above_hull_meV_per_atom": 98, "magnetic_order": "none"}, "run_times": {"this_property": ["Our DFT code, r²SCAN+rVV10 single point with Bader charges (8 atoms, 432 k-points): 32 s on 4 vCPUs (AMD EPYC)."]}}